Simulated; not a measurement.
{"formula": "Ho2Sn2O7", "space_group": "Fd-3m", "property": "surface energy and band edges", "of": {"face": "(1 1 0)", "termination": "half a plane of O, with half a plane of HoSn at 0.26 Å, half a plane of O at 0.53 Å and HoSnO3 at 2.10 Å beneath it as cut"}, "method": {"name": "r²SCAN on a slab, with HSE06 for the band edges that are marked so", "program": "our DFT code", "known_error": "In our tests on ten faces, ionisation energies were on average 0.4 eV off in HSE06 and 0.8 in r²SCAN, and up to 1.1 and 1.7 too low (MgO), and seven faces' affinities 0.3 and 0.4 eV off on average, and up to 0.9 and 1.2; the surface energy is untested."}, "notes": ["The band edges are the crystal's own, and leave out the face's states in the gap.", "The cut isn't flat, but goes round some atoms.", "The cut breaks 10.6 Ho–O (2.24 to 2.48 Å) and 7.9 Sn–O (2.05 Å) bonds per nm², for the two new faces together.", "The band edges leave out the 4f levels of Ho, which may really lie in the gap and set the ionisation energy or the affinity.", "The slab is bare and stoichiometric. A learned potential (PET-OMat) chose its cut and starting positions, from which r²SCAN relaxed it, with its middle held. A reconstruction may have been missed.", "The values leave out spin–orbit coupling.", "The remaining notes are on the crystal's structure and ground state.", "Ho is calculated as trivalent, with its 4f electrons held in the core, so their moment and levels are left out. Its PAW file is pslibrary's, regenerated with an added f projector that was set by agreement with VASP.", "The gap in r²SCAN is usually too narrow, but the 4f levels that are left out, above all Pr's and Tb's, can really lie inside a wide gap, and make the real one narrower still.", "The ground state's values with spin–orbit coupling are our DFT code's without it, plus the changes that VASP finds in r²SCAN, since our DFT code can't add it with our PAW files that hold 4f electrons in the core."], "values": {"surface_energy_J_per_m2": 1.41, "ionisation_energy_eV": 6.5, "electron_affinity_eV": 2.91, "ionisation_energy_hse06_eV": 7.15, "electron_affinity_hse06_eV": 2.62, "gap_at_face_eV": 2.61, "filled_surface_states_above_valence_top_eV": 0.33, "empty_surface_states_below_conduction_bottom_eV": 0.65, "tensile_surface_stress_averaged_over_directions_N_per_m": 2.1, "outer_atoms_move_out_from_slab_middle_A": {"O": -0.13}}, "structure": {"origin_choice": 2, "cell": {"a": 10.355}, "sites": [["Ho", "16c", 0, 0, 0], ["Sn", "16d", 0.5, 0.5, 0.5], ["O", "8a", 0.125, 0.125, 0.125], ["O", "48f", 0.4112, 0.125, 0.125]], "relaxed_in": "r²SCAN", "starting_structure": "a calculated one from the Materials Project", "slab": {"atoms": 110, "thickness_A": 18.3, "surface_cell": {"a": 7.32, "b": 10.35, "gamma": 90.0}}}, "ground_state": {"method": "r²SCAN", "program": "our DFT code", "energy_above_hull_meV_per_atom": 0, "magnetic_order_without_4f_moments": "none"}, "notes_on_the_results": {"notes": ["Another cut of this face gives 1.67 J/m², as the mean of its two sides."]}, "run_times": {"this_property": ["The learned potential PET-OMat, first guess at the structure, which DFT may not use (22 atoms): 15 s on 4 vCPUs (AMD EPYC).", "The learned potential PET-OMat, screening and relaxations of candidate slabs, 5 runs: from 81 s (at most 128 atoms, 1 face) to 7.6 min (at most 128 atoms, 7 faces) on 16 vCPUs, summing to 17 min.", "Our DFT code, r²SCAN single point, 25 runs: from 17 s (66 atoms, 9 k-points, cell with vacuum) to 25 min (176 atoms, 32 k-points, cell with vacuum) on 16 vCPUs, summing to 2.1 h.", "Our DFT code, r²SCAN single point, 4 runs: from 12 s (22 atoms, 48 k-points) to 44 s (44 atoms, 30 k-points) on 4 vCPUs (AMD EPYC), summing to 1.9 min.", "Our DFT code, r²SCAN relaxation in a fixed cell, 8 runs (cell with vacuum): from 35 s (66 atoms, 6 k-points, 5 steps) to 13 min (176 atoms, 15 k-points, 8 steps) on 16 vCPUs (AMD EPYC), summing to 24 min.", "Our DFT code, r²SCAN single point with band energies, 2 runs (cell with vacuum): 2.1 min (110 atoms, 6 k-points, bands at 14 k-points) and 19 min (176 atoms, 32 k-points, bands at 15 k-points) on 16 vCPUs (AMD EPYC).", "Our DFT code, r²SCAN single point with band energies (22 atoms, 3×3×3 k-mesh, bands at 1 k-point): 9 s on 4 vCPUs (AMD EPYC).", "Our DFT code, HSE06 single point, 3 runs: from 18 s (22 atoms, 3×3×3 k-mesh) to 1.8 h (66 atoms, 4 k-points, cell with vacuum) on 16 vCPUs, summing to 2.7 h.", "Our DFT code, HSE06 single point (110 atoms, 9 k-points, cell with vacuum): 4.8 h on 32 vCPUs (Intel Xeon).", "Our DFT code, r²SCAN single point, 2 runs (22 atoms): 12 s (42 k-points) and 99 s (704 k-points) on 4 vCPUs.", "Together these used 246 vCPU-hours.", "These runs were for 7 cuts of its faces together."]}}